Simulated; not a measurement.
{"formula": "Mo3Se4", "space_group": "R-3", "property": "shifts of the vibrations at Γ with pressure", "method": {"name": "harmonic modes at Γ, from force constants by perturbation theory in r²SCAN, in cells with 2% less and more volume, with the shape and atoms relaxed", "program": "The DFT code, with our own scripts for the modes and their slopes", "known_error": "In our only test on a metal, Sb, the slope was nearly twice the measured one, while in 14 insulators without moments, half of 62 measured slopes, all under 10 cm⁻¹ per GPa, were met within 0.4."}, "notes": ["A Grüneisen parameter is −d ln ν/d ln V, and a slope is that times the frequency over the bulk modulus, both at zero pressure and 0 K.", "In our tests, two codes' Grüneisen parameters differed by up to 0.15 for lines above 170 cm⁻¹, and mostly by up to 0.4 for those from 90 to 150, and none under 90 was compared. For a line near 90 cm⁻¹ that pressure softens fast, they were −5.9 and −4.4.", "In our tests on 20 non-magnetic metals in r²SCAN, 1.5 times the k-points along each axis changed the highest line's Grüneisen parameter by 3% or less in 18, and by 10 and 14% in the other two.", "The k-points can move a metal's low modes far: in our tests a denser mesh raised one by half in one metal, and made a large imaginary one real in another."], "caution": "Some of these results are doubtful; see the notes after them.", "structure": {"cell": {"a": 9.731, "c": 11.362}, "sites": [["Mo", "18f", 0.0148, 0.164, 0.3993], ["Se", "6c", 0, 0, 0.2208], ["Se", "18f", 0.0118, 0.3751, 0.25]], "relaxed_in": "r²SCAN", "starting_structure": "a measured one from the Crystallography Open Database"}, "values": {"highest_mode_slope_cm-1_per_GPa": 2.0, "highest_mode_gruneisen_parameter": 0.22, "least_gruneisen_parameter_of_modes_from_50_cm-1": -3.0, "modes": [{"frequency_cm-1": 74, "symmetry": "Ag", "allowed_in": "Raman", "gruneisen_parameter": 2.2, "slope_cm-1_per_GPa": 4.9, "kinetic_energy_and_motion": "Se 73%, Mo 27%"}, {"frequency_cm-1": 81, "symmetry": "Eg", "allowed_in": "Raman", "gruneisen_parameter": 1.0, "slope_cm-1_per_GPa": 2.4, "kinetic_energy_and_motion": "Se 73%, Mo 27%"}, {"frequency_cm-1": 91, "symmetry": "Eu", "allowed_in": "infrared", "gruneisen_parameter": 1.3, "slope_cm-1_per_GPa": 3.5, "kinetic_energy_and_motion": "Se 63%, Mo 37%"}, {"frequency_cm-1": 109, "symmetry": "Eg", "allowed_in": "Raman", "gruneisen_parameter": -3.0, "slope_cm-1_per_GPa": -9.9, "kinetic_energy_and_motion": "Se 91%"}, {"frequency_cm-1": 116, "symmetry": "Au", "allowed_in": "infrared", "gruneisen_parameter": 1.5, "slope_cm-1_per_GPa": 5.3, "kinetic_energy_and_motion": "Se 81%, Mo 19%"}, {"frequency_cm-1": 120, "symmetry": "Eu", "allowed_in": "infrared", "gruneisen_parameter": 2.2, "slope_cm-1_per_GPa": 8.2, "kinetic_energy_and_motion": "Se 82%, Mo 18%"}, {"frequency_cm-1": 125, "symmetry": "Ag", "allowed_in": "Raman", "gruneisen_parameter": -0.1, "slope_cm-1_per_GPa": -0.5, "kinetic_energy_and_motion": "Se 54%, Mo 46%"}, {"frequency_cm-1": 145, "symmetry": "Eu", "allowed_in": "infrared", "gruneisen_parameter": 1.3, "slope_cm-1_per_GPa": 5.7, "kinetic_energy_and_motion": "Se 87%"}, {"frequency_cm-1": 146, "symmetry": "Eg", "allowed_in": "Raman", "gruneisen_parameter": -0.8, "slope_cm-1_per_GPa": -3.4, "kinetic_energy_and_motion": "Se 74%, Mo 26%"}, {"frequency_cm-1": 160, "symmetry": "Au", "allowed_in": "infrared", "gruneisen_parameter": 1.9, "slope_cm-1_per_GPa": 9.1, "kinetic_energy_and_motion": "Se 81%, Mo 19%"}, {"frequency_cm-1": 160, "symmetry": "Ag", "allowed_in": "Raman", "gruneisen_parameter": 0.4, "slope_cm-1_per_GPa": 2.0, "kinetic_energy_and_motion": "Se 91%"}, {"frequency_cm-1": 181, "symmetry": "Eg", "allowed_in": "Raman", "gruneisen_parameter": 0.15, "slope_cm-1_per_GPa": 0.8, "kinetic_energy_and_motion": "Se 56%, Mo 44%"}, {"frequency_cm-1": 187, "symmetry": "Ag", "allowed_in": "Raman", "gruneisen_parameter": 1.67, "slope_cm-1_per_GPa": 9.5, "kinetic_energy_and_motion": "Mo 66%, Se 34%; stretches Mo–Se"}, {"frequency_cm-1": 192, "symmetry": "Eg", "allowed_in": "Raman", "gruneisen_parameter": 0.3, "slope_cm-1_per_GPa": 1.8, "kinetic_energy_and_motion": "Mo 57%, Se 43%; stretches Mo–Se"}, {"frequency_cm-1": 199, "symmetry": "Eu", "allowed_in": "infrared", "gruneisen_parameter": 0.23, "slope_cm-1_per_GPa": 1.4, "kinetic_energy_and_motion": "Mo 74%, Se 26%"}, {"frequency_cm-1": 201, "symmetry": "Eg", "allowed_in": "Raman", "gruneisen_parameter": 0.23, "slope_cm-1_per_GPa": 1.4, "kinetic_energy_and_motion": "Mo 63%, Se 37%; stretches Mo–Se"}, {"frequency_cm-1": 204, "symmetry": "Au", "allowed_in": "infrared", "gruneisen_parameter": 0.09, "slope_cm-1_per_GPa": 0.6, "kinetic_energy_and_motion": "Mo 62%, Se 38%; stretches Mo–Se"}, {"frequency_cm-1": 220, "symmetry": "Au", "allowed_in": "infrared", "gruneisen_parameter": 0.43, "slope_cm-1_per_GPa": 2.9, "kinetic_energy_and_motion": "Se 78%, Mo 22%; stretches Mo–Se"}, {"frequency_cm-1": 227, "symmetry": "Au", "allowed_in": "infrared", "gruneisen_parameter": 0.68, "slope_cm-1_per_GPa": 4.7, "kinetic_energy_and_motion": "Mo 78%, Se 22%; stretches Mo–Se"}, {"frequency_cm-1": 232, "symmetry": "Ag", "allowed_in": "Raman", "gruneisen_parameter": 0.29, "slope_cm-1_per_GPa": 2.0, "kinetic_energy_and_motion": "Se 97%; stretches Mo–Se"}, {"frequency_cm-1": 234, "symmetry": "Eu", "allowed_in": "infrared", "gruneisen_parameter": 0.36, "slope_cm-1_per_GPa": 2.6, "kinetic_energy_and_motion": "Mo 61%, Se 39%; stretches Mo–Se"}, {"frequency_cm-1": 249, "symmetry": "Ag", "allowed_in": "Raman", "gruneisen_parameter": -1.88, "slope_cm-1_per_GPa": -14.2, "kinetic_energy_and_motion": "Mo 82%, Se 18%"}, {"frequency_cm-1": 250, "symmetry": "Eu", "allowed_in": "infrared", "gruneisen_parameter": 0.61, "slope_cm-1_per_GPa": 4.7, "kinetic_energy_and_motion": "Mo 50%, Se 50%; stretches Mo–Se"}, {"frequency_cm-1": 279, "symmetry": "Eg", "allowed_in": "Raman", "gruneisen_parameter": 0.15, "slope_cm-1_per_GPa": 1.3, "kinetic_energy_and_motion": "Mo 73%, Se 27%; stretches Mo–Se"}, {"frequency_cm-1": 285, "symmetry": "Au", "allowed_in": "infrared", "gruneisen_parameter": 0.64, "slope_cm-1_per_GPa": 5.5, "kinetic_energy_and_motion": "Mo 53%, Se 47%; stretches Mo–Se"}, {"frequency_cm-1": 301, "symmetry": "Ag", "allowed_in": "Raman", "gruneisen_parameter": 0.22, "slope_cm-1_per_GPa": 2.0, "kinetic_energy_and_motion": "Mo 67%, Se 33%; stretches Mo–Se"}], "bulk_modulus_GPa": 33, "percent_change_of_axes_for_1_percent_of_volume": {"a": 0.39, "c": 0.23}}, "ground_state": {"method": "r²SCAN", "program": "dft", "energy_above_hull_meV_per_atom": 38, "magnetic_order": "none"}, "notes_on_the_results": {"notes": ["If it's really a metal, free electrons largely hide the infrared lines.", "A separate calculation of its harmonic spectrum, by frozen waves, found no imaginary mode at its own wavevectors.", "The remaining notes are on the crystal's structure and ground state.", "Its volume ends 5% larger than in the measured structure from which it began, which is beyond the usual error."]}, "run_times": {"this_property": ["r²SCAN relaxation in a fixed cell, 3 runs (14 atoms, 275 k-points): from 53 s (4 steps) to 88 s (5 steps) on 4 vCPUs (Intel Xeon 6975P-C), summing to 3.6 min.", "r²SCAN relaxation in a fixed cell, 4 runs (14 atoms, 275 k-points): from 20 s (3 steps) to 26 s (4 steps) on 16 vCPUs (AMD EPYC), summing to 92 s.", "r²SCAN DFPT Γ-point phonons with their ground state, 3 runs (14 atoms, 275 k-points): 24 to 42 min each on 16 vCPUs (AMD EPYC), summing to 1.7 h.", "Together these used 29 vCPU-hours."]}}